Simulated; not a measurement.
{"formula": "LiZnGaF6", "space_group": "P4_2nm", "property": "electric field gradients and quadrupole couplings", "method": {"name": "r²SCAN", "program": "dft", "known_error": "In our tests on 74 crystals, 83 quadrupole couplings of various elements lay typically 10% from the measured ones, and within 25% four times in five, though small ones can be far off."}, "notes": ["The gradients are for atoms at rest. Vzz is the tensor's principal value of largest size. A coupling is the size of eQVzz/h, for the isotope's tabulated quadrupole moment Q (Stone, IAEA, INDC(NDS)-0833, 2021). A site's number counts its element's sites in the structure's order.", "The remaining notes are on the crystal's structure and ground state.", "The gap of a halide in r²SCAN is typically 25 to 35% too narrow, by our tests."], "caution": "Some of these results are doubtful; see the notes after them.", "structure": {"cell": {"a": 4.624, "c": 9.029}, "sites": [["Li", "2a", 0, 0, 0], ["Zn", "2a", 0, 0, 0.33], ["Ga", "2a", 0, 0, 0.6658], ["F", "4c", 0.1923, 0.1923, 0.8229], ["F", "4c", 0.193, 0.193, 0.5086], ["F", "4c", 0.2096, 0.2096, 0.1653]], "relaxed_in": "r²SCAN", "starting_structure": "a guess, made by putting other elements into another crystal's structure, and relaxing or resizing it with learned potentials"}, "values": {"sites": {"Li": {"Vzz_1e21_V_per_m2": -0.038, "asymmetry": 0.98, "isotope": "7Li", "quadrupole_coupling_size_MHz": 0.037, "highest_NQR_line_MHz": 0.021}, "Zn": {"Vzz_1e21_V_per_m2": 1.69, "asymmetry": 0.07, "isotope": "67Zn", "quadrupole_coupling_size_MHz": 4.99, "highest_NQR_line_MHz": 1.5}, "Ga": {"Vzz_1e21_V_per_m2": -1.6, "asymmetry": 0.9, "Vzz_axis": "along c", "isotope": "69Ga", "quadrupole_coupling_size_MHz": 6.62, "highest_NQR_line_MHz": 3.73}, "F1": {"Vzz_1e21_V_per_m2": 9.99, "asymmetry": 0.6}, "F2": {"Vzz_1e21_V_per_m2": -8.44, "asymmetry": 0.84}, "F3": {"Vzz_1e21_V_per_m2": 10.4, "asymmetry": 0.59}}}, "ground_state": {"method": "r²SCAN", "program": "dft", "energy_above_hull_meV_per_atom": 0, "magnetic_order": "none"}, "notes_on_the_results": {"notes": ["By Löwdin's projections, Ga's p orbital along the axis of Vzz holds 0.38 electrons, and the two across it 0.36 each on average. These counts move charge from anions to cations, so they compare only between sites with like neighbours, and to about 0.03 electron. In our tests an imbalance of under 0.2 electron followed the gradient poorly.", "Where the asymmetry is near 1, Vzz's sign and axis say little."]}, "run_times": {"this_property": ["r²SCAN single point with electric field gradients (18 atoms, 192 k-points): 26 s on 4 vCPUs (Intel Xeon).", "r²SCAN single point (18 atoms, 192 k-points): 37 s on 4 vCPUs (Intel Xeon).", "Together these used 4.2 vCPU-minutes."]}}